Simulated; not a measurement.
{"material": "amorphous Be₀.₅Hf₀.₅O₀.₉₁N₀.₃₉ on GaN", "family": "amorphous insulators on GaN and silicon carbide", "design": {"channel": "GaN", "host": "Be", "guest": "Hf", "share": 0.5, "nitrogen": 0.3}, "what": "one cell of amorphous Be₀.₅Hf₀.₅O₀.₉₁N₀.₃₉", "formula": "Be26Hf26N20O48", "method": "Quenched from the melt with the learned potential PET-MAD, which also gave the vibrations, and relaxed with its cell in r²SCAN (our DFT code). The gap with vibrations is from one snapshot, so its difference from the gap at rest is noisy. A gap is at Γ. It passes over one filled level for every 20 anions, and up to as many empty ones that are spread over fewer than ten atoms. The optical permittivity is from r²SCAN in VASP.", "check_against_measurements": {"summary": "Barriers for holes were compared with 18 photoemission values from three groups, mostly of simple oxides on GaN. A change of insulator within one group's values was 0.63 eV off, against 1.03 eV for predicting no change, but among the metal oxides alone it was hardly better than predicting no change. Barriers for electrons failed the same check (1.6 eV off, no better than no change), and oxynitrides, the interface's own dipole and the other properties are unchecked.", "properties": {"barrier for holes": {"bar": "missed, with an error in a change of 0.63 eV, where 0.5 was allowed and predicting no change gives 1.03", "least_change_taken_as_resolved": "0.65 eV"}}, "failed": {"barrier for electrons": "an error in a change of 1.63 eV, against a bar of 0.50 and 1.60 for predicting no change"}}, "known_limit": "Against 12 measured cases on GaN and SiC, ten of this method's conduction edges were within about 0.8 eV, as often high as low. MgO's was about 3 eV too low, and that of an oxide of Al and Ti 1.5 eV too high. So a change in the barrier for electrons between insulators was no better than predicting none.", "caveats": ["By our own rule, a cell is partly crystallised if its cations' strongest Bragg peak is over half a perfect crystal's. Glassy ones have 0.15 to 0.4 of it, and some lie between.", "The hybrid's gaps of these glasses can miss those of real films by about 2 eV either way. Silica's is 9.9 eV against a measured 8.9 (Afanas'ev and Stesmans, 2000), and MgO's barriers on GaN are 2.3 eV for holes and 0.1 for electrons, against a measured 1.2 and 2.8 (Supardan and colleagues, 2019)."], "quench_ps": 14.1, "partly_crystallised": false, "density_g_cm3": 7.11, "optical_permittivity_zz": 4.307, "gap_ev": {"r2scan": 3.363, "hse06": 4.195, "dielectric_dependent_pbe0": 4.792, "dielectric_dependent_pbe0_with_vibrations": 4.733}, "cations": {"Be": {"anions_around": 3.423, "median_bond_angstrom": 1.607}, "Hf": {"anions_around": 6.077, "median_bond_angstrom": 2.155}}, "largest_force_left_ev_angstrom": 0.058, "structure_from_learned_potential": {"lattice_angstrom": [[11.121, 0.0, 0.0], [0.0, 11.121, 0.0], [0.0, 0.0, 11.121]], "sites_fractional": [["Hf", 0.9468, 0.3979, 0.9235], ["Be", 0.1287, 0.9377, 0.7986], ["Hf", 0.5685, 0.8086, 0.1761], ["Be", 0.084, 0.6626, 0.2167], ["Hf", 0.7434, 0.0389, 0.0957], ["O", 0.2254, 0.6781, 0.5412], ["O", 0.1808, 0.9764, 0.05], ["O", 0.8112, 0.7411, 0.909], ["O", 0.8715, 0.4445, 0.0754], ["Hf", 0.9518, 0.1195, 0.2632], ["N", 0.7271, 0.6996, 0.1837], ["Be", 0.7306, 0.9845, 0.3868], ["O", 0.6682, 0.1743, 0.7405], ["N", 0.4633, 0.9887, 0.6072], ["Hf", 0.0074, 0.0733, 0.975], ["Be", 0.1784, 0.8206, 0.5739], ["O", 0.6216, 0.4606, 0.7329], ["Be", 0.2648, 0.9834, 0.6198], ["N", 0.9733, 0.7018, 0.1271], ["Hf", 0.868, 0.8267, 0.2467], ["N", 0.5398, 0.1295, 0.2046], ["N", 0.9913, 0.511, 0.5728], ["N", 0.6108, 0.9124, 0.0415], ["Hf", 0.8317, 0.9023, 0.8054], ["O", 0.2071, 0.6924, 0.9798], ["N", 0.9239, 0.9676, 0.1241], ["Hf", 0.4774, 0.8833, 0.7707], ["O", 0.2081, 0.3375, 0.3653], ["Hf", 0.2973, 0.8697, 0.3026], ["N", 0.0158, 0.8983, 0.8823], ["O", 0.0433, 0.8043, 0.5472], ["O", 0.1101, 0.5622, 0.3102], ["Hf", 0.8658, 0.4038, 0.4855], ["O", 0.4094, 0.9085, 0.1683], ["O", 0.13, 0.453, 0.9938], ["O", 0.9178, 0.5492, 0.8193], ["N", 0.9501, 0.2683, 0.394], ["O", 0.4865, 0.4768, 0.5552], ["Be", 0.2124, 0.475, 0.3395], ["Hf", 0.5287, 0.5102, 0.0702], ["O", 0.7872, 0.3456, 0.8525], ["Hf", 0.8179, 0.629, 0.0471], ["Hf", 0.1744, 0.2277, 0.7443], ["Be", 0.4496, 0.4571, 0.293], ["Be", 0.1673, 0.5689, 0.9188], ["Hf", 0.0427, 0.6426, 0.4654], ["Be", 0.2649, 0.0483, 0.9477], ["Be", 0.2303, 0.0696, 0.418], ["Hf", 0.8626, 0.8482, 0.529], ["O", 0.3863, 0.9947, 0.8936], ["O", 0.6917, 0.1216, 0.4379], ["O", 0.2495, 0.3766, 0.6328], ["O", 0.0317, 0.2153, 0.6523], ["Be", 0.3998, 0.1267, 0.5855], ["O", 0.6194, 0.1427, 0.9753], ["N", 0.3119, 0.1719, 0.0669], ["Be", 0.8455, 0.6673, 0.7952], ["Be", 0.5634, 0.8133, 0.5109], ["O", 0.2707, 0.1175, 0.6486], ["O", 0.1631, 0.0707, 0.8502], ["O", 0.5419, 0.3617, 0.9157], ["N", 0.8806, 0.7016, 0.3906], ["Be", 0.0961, 0.2602, 0.403], ["Be", 0.2353, 0.5005, 0.695], ["O", 0.1371, 0.5429, 0.7798], ["Be", 0.7587, 0.2757, 0.7311], ["Be", 0.6194, 0.4964, 0.6004], ["N", 0.8521, 0.0024, 0.6459], ["O", 0.0746, 0.1605, 0.1343], ["O", 0.415, 0.7398, 0.8691], ["O", 0.718, 0.5334, 0.517], ["Hf", 0.3679, 0.3415, 0.4827], ["O", 0.8253, 0.0605, 0.9202], ["Hf", 0.0862, 0.8177, 0.0359], ["O", 0.3507, 0.1583, 0.4416], ["Be", 0.7879, 0.3631, 0.1657], ["Be", 0.6704, 0.4373, 0.8646], ["N", 0.8938, 0.981, 0.3871], ["Hf", 0.4547, 0.3824, 0.7451], ["Hf", 0.9321, 0.1337, 0.5347], ["O", 0.364, 0.5529, 0.7159], ["O", 0.2541, 0.0524, 0.2703], ["Be", 0.2001, 0.0902, 0.1398], ["O", 0.8129, 0.2816, 0.602], ["Be", 0.6745, 0.0899, 0.851], ["Be", 0.395, 0.6131, 0.8321], ["O", 0.3757, 0.5281, 0.9473], ["Be", 0.4008, 0.9104, 0.5005], ["N", 0.448, 0.7942, 0.4076], ["Be", 0.6104, 0.2784, 0.0049], ["O", 0.1028, 0.1236, 0.4323], ["O", 0.5512, 0.5475, 0.2577], ["N", 0.7709, 0.417, 0.3101], ["O", 0.2104, 0.8857, 0.7013], ["Hf", 0.6544, 0.0375, 0.6106], ["O", 0.5075, 0.7451, 0.6281], ["O", 0.3852, 0.4028, 0.1566], ["Hf", 0.3852, 0.2026, 0.2513], ["O", 0.8423, 0.7535, 0.6901], ["O", 0.7056, 0.9307, 0.2544], ["O", 0.3117, 0.3116, 0.8461], ["N", 0.2581, 0.9305, 0.4787], ["Hf", 0.654, 0.243, 0.3031], ["O", 0.6696, 0.5456, 0.9618], ["N", 0.4921, 0.3265, 0.3492], ["Be", 0.0137, 0.5397, 0.7117], ["O", 0.3419, 0.5159, 0.3806], ["O", 0.4608, 0.2526, 0.6236], ["Be", 0.3578, 0.6931, 0.9937], ["O", 0.6438, 0.3556, 0.1175], ["Hf", 0.7138, 0.5812, 0.3402], ["O", 0.1678, 0.7765, 0.2262], ["Hf", 0.4772, 0.0362, 0.0495], ["O", 0.0346, 0.2464, 0.896], ["Hf", 0.3969, 0.6417, 0.5228], ["Hf", 0.281, 0.3531, 0.0155], ["N", 0.6832, 0.8849, 0.4955], ["O", 0.4581, 0.6827, 0.0942], ["N", 0.8032, 0.1952, 0.1846], ["N", 0.6451, 0.9472, 0.7864]]}, "structure_after_r2scan": {"lattice_angstrom": [[11.236, -0.074, -0.101], [-0.074, 11.029, 0.02], [-0.101, 0.02, 11.164]], "sites_fractional": [["Hf", 0.9469, 0.3978, 0.9259], ["Be", 0.1245, 0.9419, 0.7979], ["Hf", 0.5707, 0.8081, 0.1749], ["Be", 0.085, 0.6637, 0.2184], ["Hf", 0.7443, 0.0416, 0.0978], ["O", 0.2243, 0.6803, 0.5417], ["O", 0.1801, 0.9751, 0.049], ["O", 0.8146, 0.7383, 0.9115], ["O", 0.8728, 0.4429, 0.0767], ["Hf", 0.9595, 0.1182, 0.2625], ["N", 0.729, 0.699, 0.1844], ["Be", 0.732, 0.9829, 0.3873], ["O", 0.67, 0.1758, 0.7418], ["N", 0.468, 0.9888, 0.6056], ["Hf", 0.007, 0.0736, 0.9732], ["Be", 0.1741, 0.8209, 0.5718], ["O", 0.619, 0.4642, 0.7348], ["Be", 0.2452, 0.9901, 0.6143], ["N", 0.9735, 0.7042, 0.1305], ["Hf", 0.8684, 0.8267, 0.2489], ["N", 0.5423, 0.1298, 0.2044], ["N", 0.9941, 0.5113, 0.5766], ["N", 0.6098, 0.9115, 0.0396], ["Hf", 0.8274, 0.9013, 0.8077], ["O", 0.2065, 0.6908, 0.9795], ["N", 0.9224, 0.9712, 0.127], ["Hf", 0.4766, 0.8851, 0.7705], ["O", 0.2041, 0.342, 0.3723], ["Hf", 0.3001, 0.8703, 0.3011], ["N", 0.0136, 0.9008, 0.8823], ["O", 0.0392, 0.8042, 0.5456], ["O", 0.1102, 0.5645, 0.3128], ["Hf", 0.8661, 0.405, 0.4907], ["O", 0.4141, 0.9082, 0.17], ["O", 0.1316, 0.449, 0.9938], ["O", 0.9273, 0.5511, 0.8229], ["N", 0.9471, 0.2714, 0.3984], ["O", 0.4869, 0.4795, 0.554], ["Be", 0.2124, 0.4779, 0.3411], ["Hf", 0.5292, 0.5101, 0.0701], ["O", 0.7853, 0.3516, 0.8545], ["Hf", 0.8185, 0.6269, 0.0511], ["Hf", 0.1749, 0.2266, 0.7404], ["Be", 0.4498, 0.4589, 0.2924], ["Be", 0.1696, 0.5655, 0.9188], ["Hf", 0.0428, 0.6424, 0.4666], ["Be", 0.2661, 0.0509, 0.9483], ["Be", 0.228, 0.0714, 0.4094], ["Hf", 0.8566, 0.8413, 0.5328], ["O", 0.3842, 0.9948, 0.8927], ["O", 0.6998, 0.1236, 0.44], ["O", 0.2525, 0.3755, 0.6314], ["O", 0.0434, 0.1834, 0.641], ["Be", 0.4009, 0.1253, 0.5857], ["O", 0.6208, 0.1436, 0.9754], ["N", 0.3137, 0.1685, 0.0637], ["Be", 0.8517, 0.6663, 0.8], ["Be", 0.5562, 0.8203, 0.5147], ["O", 0.2765, 0.1184, 0.651], ["O", 0.1642, 0.0738, 0.8518], ["O", 0.5412, 0.3619, 0.9168], ["N", 0.8785, 0.6981, 0.3929], ["Be", 0.0924, 0.2633, 0.4035], ["Be", 0.2376, 0.4987, 0.6944], ["O", 0.1428, 0.5383, 0.7804], ["Be", 0.7613, 0.2769, 0.7351], ["Be", 0.6175, 0.4996, 0.6027], ["N", 0.8464, 0.9983, 0.6471], ["O", 0.0783, 0.1613, 0.1307], ["O", 0.4105, 0.7406, 0.8682], ["O", 0.7168, 0.5296, 0.5189], ["Hf", 0.3688, 0.3412, 0.4803], ["O", 0.8236, 0.0609, 0.9216], ["Hf", 0.0879, 0.8151, 0.034], ["O", 0.3488, 0.1584, 0.4398], ["Be", 0.7911, 0.3614, 0.1673], ["Be", 0.6684, 0.4398, 0.8658], ["N", 0.8918, 0.9789, 0.3894], ["Hf", 0.4545, 0.3809, 0.7439], ["Hf", 0.9219, 0.1285, 0.5298], ["O", 0.365, 0.5528, 0.7146], ["O", 0.2581, 0.0511, 0.2657], ["Be", 0.2022, 0.0892, 0.1366], ["O", 0.8219, 0.2814, 0.6104], ["Be", 0.6771, 0.0912, 0.8526], ["Be", 0.3933, 0.6126, 0.8314], ["O", 0.3737, 0.5278, 0.946], ["Be", 0.3931, 0.9123, 0.5047], ["N", 0.4407, 0.797, 0.4136], ["Be", 0.6112, 0.2796, 0.0058], ["O", 0.0995, 0.1232, 0.4087], ["O", 0.5514, 0.5495, 0.2571], ["N", 0.7719, 0.4186, 0.3108], ["O", 0.1989, 0.8907, 0.6974], ["Hf", 0.6541, 0.0376, 0.6109], ["O", 0.5048, 0.7471, 0.6319], ["O", 0.388, 0.4004, 0.1544], ["Hf", 0.3899, 0.2006, 0.2481], ["O", 0.8406, 0.75, 0.6932], ["O", 0.7065, 0.9299, 0.2538], ["O", 0.3143, 0.3098, 0.8454], ["N", 0.2523, 0.9341, 0.4774], ["Hf", 0.6561, 0.2458, 0.3029], ["O", 0.6683, 0.5472, 0.9641], ["N", 0.4929, 0.3263, 0.3488], ["Be", 0.0193, 0.5404, 0.7156], ["O", 0.3435, 0.5177, 0.3783], ["O", 0.4627, 0.2523, 0.622], ["Be", 0.3571, 0.6914, 0.992], ["O", 0.6456, 0.3556, 0.1188], ["Hf", 0.7133, 0.5804, 0.3425], ["O", 0.1714, 0.7764, 0.223], ["Hf", 0.4789, 0.0349, 0.0461], ["O", 0.0266, 0.2458, 0.8853], ["Hf", 0.3943, 0.6429, 0.525], ["Hf", 0.283, 0.3518, 0.0129], ["N", 0.6802, 0.8838, 0.4936], ["O", 0.4586, 0.6821, 0.0915], ["N", 0.806, 0.1975, 0.1869], ["N", 0.6441, 0.9479, 0.7877]]}, "run_times": ["r²SCAN and HSE06 on the channel's crystal in our DFT code (4 atoms): 11 s on 16 vCPUs (Intel Xeon).", "melt, quench and vibrations of the glass with PET-MAD, 6 runs (120 atoms): 2,384 to 2,789 s each on 4 vCPUs (AMD EPYC).", "r²SCAN relaxation of the glass in our DFT code, 6 runs (120 atoms): 161 to 2,088 s each on 16 vCPUs (AMD EPYC, Intel Xeon).", "levels of the glass in our DFT code, once with HSE06 and twice with dielectric-dependent PBE0, 6 runs (120 atoms): 482 to 999 s each on 16 vCPUs (AMD EPYC, Intel Xeon).", "melt and quench of the insulator on the channel with PET-MAD, 10 runs (305 atoms): 638 to 2,749 s each on 16 vCPUs (AMD EPYC, Intel Xeon).", "r²SCAN relaxation of the stack in our DFT code, 10 runs (395 atoms): 361 to 945 s each on 16 vCPUs (AMD EPYC, Intel Xeon)."]}